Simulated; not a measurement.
{"formula": "RbAg(SO4)2", "space_group": "P-1", "property": "band gap", "method": {"name": "HSE06, without phonons or spin–orbit coupling, but for the values that name the coupling", "program": "dft", "known_error": "In our one test on a compound with trivalent Cu, Ag or Au, the mixed-valent AgO, HSE06's gap was a few tenths of an eV narrower than the measured one, though it often overstates other metals' gaps between d levels."}, "notes": ["HSE06's band edges were sought on its k-mesh, at points where the ground state's bands lie at or near their edges, and where its own levels pointed to a narrower gap. So a place that symmetry doesn't fix is usually taken from those bands, and is only rough.", "Coordinates of k are in the reciprocal axes of the conventional cell."], "values": {"band_gap_eV": 2.1, "gap_type": "indirect", "valence_top_at": "zone-boundary point k = (0.5, 0.5, 0)", "conduction_bottom_at": "near k = (0.2, 0.12, 0.33)", "least_direct_gap_eV": 2.24, "least_direct_gap_at": "zone-boundary point k = (0.5, 0.5, 0)", "band_gap_with_spin_orbit_eV": 2.1}, "structure": {"cell": {"a": 4.268, "b": 5.014, "c": 8.952, "alpha": 76.27, "beta": 88.05, "gamma": 73.04}, "sites": [["Rb", "1a", 0, 0, 0], ["Ag", "1g", 0, 0.5, 0.5], ["S", "2i", 0.4484, 0.6223, 0.7326], ["O", "2i", 0.2181, 0.7372, 0.5907], ["O", "2i", 0.2466, 0.5944, 0.3077], ["O", "2i", 0.3173, 0.4587, 0.8615], ["O", "2i", 0.4811, 0.1272, 0.2412]], "relaxed_in": "r²SCAN", "starting_structure": "a calculated one from the Alexandria database"}, "ground_state": {"method": "r²SCAN", "program": "dft", "energy_above_hull_meV_per_atom": 17, "band_gap_eV": 1.18, "magnetic_order": "none"}, "notes_on_the_results": {"notes": ["Spin–orbit coupling doesn't change the gap in r²SCAN on this structure, and so is taken not to change HSE06's.", "In hindsight, the test on AgO probably shows no error of HSE06's."]}, "run_times": {"this_property": ["HSE06 single point with band energies (12 atoms, 105 k-points, bands at 8 k-points): 31 s on 16 vCPUs (Intel Xeon).", "r²SCAN+SOC single point with band energies (12 atoms, 60 k-points, with a search for the band edges over many further k-points): 13 s on 16 vCPUs (Intel Xeon).", "Together these used 12 vCPU-minutes.", "Of these, the runs added for a study of the band edges with spin–orbit coupling (methods run: r²SCAN+SOC) used 3.5 vCPU-minutes.", "A calculation may also rest on runs that weren't added for it."]}}